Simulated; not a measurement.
{"formula": "BaNd2Ti3O10", "space_group": "P2_1/m", "property": "the electronic and static permittivities, Born charges and optical vibrations at Γ", "method": {"name": "the dielectric response, starting from the crystal as relaxed in PBE", "program": "Our DFT code and perhaps", "run_in": "PBE", "as_run": ["Our DFT code calculated the response to a field by perturbation theory in PBE, for the relaxed crystal."], "by_quantity": ["birefringence: PBE, of the electrons alone, at long wavelengths; in size", "refractive index: PBE, of the electrons alone, at long wavelengths"], "in_general": "Perturbation theory gives the electronic permittivity and, except in most magnets, the Born charges. Where it can't take the ground state's functional, another stands in. Harmonic vibrations give the ions' part. Against measurements, r²SCAN's electronic permittivity was typically 5% off (HSE06's 2%), at worst 31% high or 66% low, and the top frequency 3%. Across 120 crystals, r²SCAN's static permittivity was typically 4% off below 20, and 21% above. Our DFT code gives the electrons' response and force constants. A repeat uses VASP. Our own scripts take slopes where runs give only forces or Berry phases, impose symmetry and sum rules, find the modes, and apply Gonze and Lee's formulas.", "caveats": ["Our PAW files hold the 4f electrons of Nd in the core, as those of a trivalent ion, so its 4f moments and levels are left out unless a method treats that shell by name."]}, "structure": {"cell": {"a": 7.77, "b": 7.66, "c": 14.515, "beta": 97.57}, "sites": [["Ba", "2e", 0.1286, 0.25, 0.5065], ["Ba", "2e", 0.6346, 0.25, 0.5329], ["Nd", "2e", 0.2152, 0.25, 0.8515], ["Nd", "2e", 0.2931, 0.25, 0.1675], ["Nd", "2e", 0.7054, 0.25, 0.8437], ["Nd", "2e", 0.785, 0.25, 0.136], ["Ti", "2a", 0, 0, 0], ["Ti", "2b", 0.5, 0, 0], ["Ti", "4f", 0.0676, 0.502, 0.2917], ["Ti", "4f", 0.4211, 0.5003, 0.7044], ["O", "2e", 0.0929, 0.25, 0.2945], ["O", "2e", 0.4216, 0.25, 0.7465], ["O", "2e", 0.5556, 0.25, 0.2869], ["O", "2e", 0.555, 0.25, 0.9848], ["O", "2e", 0.9367, 0.25, 0.9786], ["O", "2e", 0.9502, 0.25, 0.7553], ["O", "4f", 0.0519, 0.0468, 0.1317], ["O", "4f", 0.0863, 0.5482, 0.4115], ["O", "4f", 0.187, 0.5151, 0.7471], ["O", "4f", 0.2449, 0.0464, 0.9807], ["O", "4f", 0.319, 0.5207, 0.2733], ["O", "4f", 0.3824, 0.0337, 0.583], ["O", "4f", 0.49, 0.5332, 0.868]], "relaxed_in": "PBE", "starting_structure": "a calculated one from the Materials Project"}, "values": {"electronic_permittivity": 5.35, "static_permittivity": null, "refractive_index": 2.312, "birefringence": 0.121, "lowest_optical_vibration_at_Γ_in_cm⁻¹": null, "highest_vibration_at_Γ_without_the_longitudinal_shift_in_cm⁻¹": null, "highest_vibration_at_Γ_with_the_longitudinal_shift_in_cm⁻¹": null}, "notes_on_the_results": {"notes": ["Our DFT code calculated the response to a field by perturbation theory in PBE, for the relaxed crystal.", "Electronic permittivity ε∞, with the ions held: 5.58 along b, and from 5.02 to 5.44 in the plane of a and c, with a mean of 5.35. Well below the gap and above the vibrations, the mean gives a refractive index of 2.312, and the birefringence is 0.121.", "Born charges in e, as means over directions, with their range over an element's sites: Ba +3.01 to +3.07, Nd +3.89 to +3.99, Ti +5.46 to +5.99, O −2.99 to −2.45.", "The run for the vibrations at Γ was stopped at our time limit, so neither they nor the static permittivity are given."]}, "run_times": {"this_calculation": ["Our DFT code, PBE DFPT Γ-point phonons, permittivity and Born charges with their ground state, unfinished (64 atoms, 24 k-points): 5.0 h on 16 vCPUs (Intel Xeon).", "Our DFT code, PBE DFPT permittivity and Born charges with their ground state (64 atoms, 24 k-points, 192-point k-mesh for the field's response in a reduced basis): 16 min on 32 vCPUs (Intel Xeon).", "Together these used 88 vCPU-hours."]}}